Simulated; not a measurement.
{"formula": "Ga4Bi", "space_group": "Imma", "property": "relaxed structure and formation energy", "method": {"name": "r²SCAN", "program": "dft", "known_error": "On compounds other than oxides and halides in our tests, it missed measured formation enthalpies by 0.06 eV per atom and volumes by 1.6% on average. Its competing phases and elements may have used any of our builds. Put on one zero, their energies agreed within 0.13 meV per atom in nine of ten, but about one magnetic run in fifty ended in another state."}, "notes": ["A learned potential took the relaxation's first steps, and DFT finished it. No distortion of lower symmetry was looked for, except any that an order of spins or orbitals brings, so the crystal may be unstable against one.", "The values with spin–orbit coupling rest on a further run, with no atom moved. All the others leave it out.", "The hull is built from a list of measured and predicted phases of these elements, in the same method. Most of those were relaxed by a learned potential and then loosely by DFT, which in a few left the potential's cell as it was.", "Without spin–orbit coupling, which lowers free atoms of Tl, Pb, Bi and Po, the cohesive energy is too high.", "The states at the Fermi level are averaged over about 0.1 eV.", "A label such as Ga1 counts that element's sites, in the structure's order.", "The formation energy is relative to α-Ga and rhombohedral Bi.", "Our list of phases has no other structure of this formula, so none was compared."], "caution": "Some of these results are doubtful; see the notes after them.", "structure": {"cell": {"a": 3.768, "b": 7.859, "c": 14.29}, "sites": [["Ga", "4a", 0, 0, 0], ["Ga", "4e", 0, 0.25, 0.4268], ["Ga", "8h", 0, 0.0704, 0.1824], ["Bi", "4e", 0, 0.25, 0.628]], "relaxed_in": "r²SCAN", "before_relaxation": {"source": "a calculated one from the Alexandria database", "space_group": "Imma", "cell": {"a": 3.84, "b": 7.771, "c": 14.664}, "sites": [["Ga", "4a", 0, 0, 0], ["Ga", "4e", 0, 0.25, 0.4244], ["Ga", "8h", 0, 0.0627, 0.1842], ["Bi", "4e", 0, 0.25, 0.6298]]}}, "values": {"formation_energy_eV_per_atom": 0.152, "energy_above_hull_meV_per_atom": 162, "cohesive_energy_eV_per_atom": 2.58, "band_gap_eV": 0.0, "states_at_fermi_level_per_eV_per_atom": 0.35, "unenhanced_sommerfeld_coefficient_mJ_per_K2_per_mol_of_atoms": 0.83, "density_g_per_cm3": 7.66, "volume_Å3_per_atom": 21.16, "magnetic_order": "none", "formation_energy_with_spin_orbit_eV_per_atom": 0.155, "band_gap_with_spin_orbit_eV": 0.0, "states_at_fermi_level_with_spin_orbit_per_eV_per_atom": 0.36, "dimensions_of_bonding": 3, "is_polar": false, "nearest_neighbours_Å": {"Ga–Ga": 2.67, "Ga–Bi": 2.87}, "neighbours": {"Ga1": "6 Ga (2 at 2.67 and 4 at 2.92 Å) and 4 Bi at 3.28 Å", "Ga2": "8 Ga (4 at 2.82 and 4 at 2.92 Å) and 1 Bi at 2.87 Å", "Ga3": "6 Ga (1 at 2.67, 2 at 2.70 and 3 at 2.82 Å) and 2 Bi at 3.24 Å", "Bi": "9 Ga (1 at 2.87, 4 at 3.24 and 4 at 3.28 Å)"}, "shortest_distances_of_other_pairs_Å": {"Bi–Bi": 3.77}, "lowest_mixture_of_other_formulas": [{"formula": "Ga", "share_of_atoms": 0.6}, {"formula": "GaBi", "space_group": "F-43m", "share_of_atoms": 0.4, "formation_energy_eV_per_atom": -0.025, "structure_is_from": "the Materials Project"}], "energy_above_that_mixture_meV_per_atom": 162}, "notes_on_the_results": {"notes": ["In a separate calculation of its elastic constants at 0 K, a strain lowered the structure's energy, so it came out mechanically unstable. These values are for it undistorted.", "No moments survive from a start with parallel spins."]}, "run_times": {"relaxation_and_ground_state": ["The learned potential PET-MAD, first guess at the structure, which DFT may not use (10 atoms): 14 s on 4 vCPUs (AMD EPYC).", "r²SCAN single point, 3 runs (10 atoms): from 10 s (160 k-points, light settings) to 16 s (160 k-points, spin-polarised, light settings) on 4 vCPUs (Intel Xeon), summing to 41 s.", "r²SCAN single point (10 atoms, 540 k-points): 8 s on 16 vCPUs (AMD EPYC).", "r²SCAN relaxation, 2 runs (10 atoms): 14 s (192 k-points, 11 steps) and 19 s (540 k-points, 7 steps) on 16 vCPUs (AMD EPYC).", "r²SCAN single point with band energies (10 atoms, 225 k-points, bands at 193 k-points): 12 s on 16 vCPUs (AMD EPYC).", "r²SCAN single point with density of states (10 atoms, 80 k-points, 640-point k-mesh for the density of states): 8 s on 16 vCPUs (AMD EPYC).", "r²SCAN+SOC single point with density of states (10 atoms, 80 k-points, 640-point k-mesh for the density of states): 21 s on 16 vCPUs (AMD EPYC).", "Together these used 26 vCPU-minutes."]}}